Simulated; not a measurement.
{"formula": "Cs2Li2PuTe4", "space_group": "C2/m", "property": "orbital make-up of the electronic states", "method": {"name": "r²SCAN+rVV10, with Löwdin's projections of the states", "program": "our DFT code", "known_error": "In our tests on 61 crystals, our DFT code and VASP agreed within 0.05 eV on a centre and 1 point on a share nine times in ten, but another choice of orbitals often changes a share by 10 to 60% of itself, and typically moves a centre by 0.1 eV, or by 0.3 for an early metal's d and 0.7 for a metal's p."}, "notes": ["Our DFT code projects the states on free atoms' orbitals, made orthogonal by Löwdin's method, and our own script averages over energy, so counts and shares are approximate.", "A shell's centre is the mean energy of the middle 80% of its filled states, over all its element's atoms, and its marks are the means around their 10% and 90% points. Its count includes its share of the bonds, so a formally empty shell has one too.", "Energies are from the valence-band top, and states are counted down to −12 eV, or −17 for Cs 5p, Pu 6d, Te 5s and Te 5p. A shell may have gaps between its marks, so its centre is a mean and needn't be a level. Weight in a distant band can pull a mark far out, and the centre too.", "In reality the 5f states of Pu are much changed by spin–orbit coupling and by correlation, which are left out, so their figures are only a rough guide.", "The shares of the highest filled and the lowest empty state are means over any states that are degenerate with them. Those within 0.3 eV can differ, since a flatter band nearby can outweigh that state.", "The rest of the states lies in shells that aren't named, such as most elements' outer s, or in no orbital, as between the atoms. Most metals' empty p shells aren't projected on, so their neighbours' counts and shares take in part of that weight.", "The empty d shell of Cs isn't projected on, so the other atoms' shares take in part of that weight.", "The d shell of Pu is wide enough to take in part of the neighbours' states, so its weight in the filled states can be too high.", "These states are calculated without spin–orbit coupling, which would split Cs 5p and Te 5p.", "The remaining notes are on the crystal's structure and ground state.", "A partly filled 5f shell has several states in r²SCAN, and a calculation can end in one that is up to 0.1 eV per atom above the lowest, with another gap and another ranking of the magnetic orders.", "r²SCAN+rVV10 can choose the wrong magnetic order, or give one to a crystal that really has none."], "caution": "The crystal's structure or ground state is in some doubt; see the notes after the results.", "structure": {"cell": {"a": 16.695, "b": 4.625, "c": 8.696, "beta": 108.82}, "sites": [["Cs", "4i", 0.1366, 0, 0.5643], ["Li", "4i", 0.32, 0, 0.0152], ["Pu", "2a", 0, 0, 0], ["Te", "4i", 0.1918, 0, 0.1642], ["Te", "4i", 0.4848, 0, 0.2265]], "relaxed_in": "r²SCAN+rVV10", "starting_structure": "a calculated one from the Alexandria database"}, "values": {"filled_shells": {"Cs 5p": {"electrons_per_atom": 6.0, "centre_eV": -8.25, "lower_mark_eV": -8.5, "upper_mark_eV": -8.1}, "Pu 6d": {"electrons_per_atom": 2.4, "centre_eV": null, "lower_mark_eV": null, "upper_mark_eV": -0.9}, "Pu 5f": {"electrons_per_atom": 5.2, "centre_eV": -1.21, "lower_mark_eV": -1.7, "upper_mark_eV": -0.3}, "Te 5s": {"electrons_per_atom": 1.7, "centre_eV": -9.79, "lower_mark_eV": -10.2, "upper_mark_eV": -8.8}, "Te 5p": {"electrons_per_atom": 4.8, "centre_eV": -1.21, "lower_mark_eV": -2.3, "upper_mark_eV": -0.3}}, "shares_within_0.3_eV_of_the_valence_band_top_percent": {"Te 5p": 72, "Pu 5f": 24, "Pu 6d": 1, "the rest": 3}, "shares_within_0.3_eV_of_the_conduction_band_bottom_percent": {"Pu 5f": 71, "Te 5p": 25, "Pu 6d": 1, "Te 5s": 1, "the rest": 2}, "shares_of_the_highest_filled_state_percent": {"Te 5p": 95, "the rest": 5}, "shares_of_the_lowest_empty_state_percent": {"Pu 5f": 83, "Te 5p": 14, "Te 5s": 1, "the rest": 2}}, "ground_state": {"method": "r²SCAN+rVV10", "program": "our DFT code", "energy_above_hull_meV_per_atom": 6, "magnetic_order": "antiferromagnetic"}, "notes_on_the_results": {"notes": ["Part of Pu 6d lies far down, among the s bands, which pull its lower mark down to −9.9 eV, and can pull its centre too, which comes out at −2.97 eV, so neither is given as a value.", "The highest energy at which Cs 5p holds most of the states is −8.01 eV, and the next band begins 5.15 eV above that.", "The remaining notes are on the crystal's structure and ground state.", "The ground state's moments on plutonium are the spins alone, without the orbital moments that spin–orbit coupling brings. The real moments on plutonium, and their order, may be quite different, or they may vanish.", "In r²SCAN+rVV10, a gap as narrow as this crystal's is often half the real one, or less."]}, "run_times": {"this_property": ["Our DFT code, r²SCAN+rVV10 single point with density of states (18 atoms, 4×4×4 k-mesh, 392-point k-mesh for the density of states, spin-polarised): 9.4 min on 16 vCPUs (Intel Xeon)."]}}